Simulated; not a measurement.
{"series": "A free film of a compound in the phase polar orthorhombic (Pca2₁) with (111) faces, 5 layers of cations thick, at its crystal's own lattice, with 2 × (O replaced by 2 F) on each face of the cell", "what_changes": "the compound", "about": "These values are gathered from the members' own records, and the series may have further members that aren't given here. A pair of members is compared in the methods that have both. The methods disagree on it if two put it in opposite orders, each by more than any stated margin, and it's otherwise too close to tell if one is within that margin. Signs are counted likewise. A percentage is null where the mean size is within the margin. Agreement between methods doesn't show that they're right.", "quantities": [{"quantity": "the film's energy over the compound's usual crystal, against free HF and H2O at 0 K, in meV per cation", "methods_and_checks": ["Single points, in VASP unless another code is named, on r²SCAN+rVV10 structures that the learned potential PET-MAD searched, at 0 K with static nuclei. One-shot HSE06 is HSE06's energy and levels on r²SCAN+rVV10's orbitals, without self-consistency. It hasn't been checked against measurements. A search with twice the effort, from another seed, found a lower form, by over 0.02 J/m², in 3 of 34 films with an ending or moved ions that keep their phase. The largest gain was 0.09 J/m², or 8% of their mean surface energy. The records give the forms so found, but a film with no such start may have missed as much."], "members": [{"member": "HfO2", "note": "Its faces have over 11 μC/cm² of uncancelled charge.", "r²SCAN+rVV10": 91.7, "r²SCAN": 46.6, "PBEsol": 69.6, "LDA": 75.6, "one-shot HSE06": 54.2}, {"member": "ZrO2", "note": "A film that we count as having left this phase is 0.06 J/m² lower in r²SCAN+rVV10. Its faces have over 11 μC/cm² of uncancelled charge.", "r²SCAN+rVV10": 48.3, "r²SCAN": 5.8, "PBEsol": 34.2, "LDA": 40.2, "one-shot HSE06": 19.6}, {"member": "Hf0.5Zr0.5O2", "note": "Its faces have over 11 μC/cm² of uncancelled charge.", "r²SCAN+rVV10": 66.3, "r²SCAN": 27.6, "PBEsol": 56.2, "LDA": 55.7, "one-shot HSE06": 48.5}], "agreement": {"margin": 3.0, "all methods": {"on_each_member's_sign": {"agree": 3, "disagree": 0}, "on_each_pair's_order": {"agree": 3, "disagree": 0}}, "r²SCAN against r²SCAN+rVV10": {"on_each_member's_sign": {"agree": 3, "disagree": 0}, "on_each_pair's_order": {"agree": 3, "disagree": 0}, "mean_difference": -42.1, "mean_absolute_difference_as_percent_of_the_mean_size": 61.2, "mean_absolute_difference_in_changes_between_members_as_percent_of_their_mean_size": 14.7}, "PBEsol against r²SCAN+rVV10": {"on_each_member's_sign": {"agree": 3, "disagree": 0}, "on_each_pair's_order": {"agree": 3, "disagree": 0}, "mean_difference": -15.4, "mean_absolute_difference_as_percent_of_the_mean_size": 22.4, "mean_absolute_difference_in_changes_between_members_as_percent_of_their_mean_size": 27.6}, "LDA against r²SCAN+rVV10": {"on_each_member's_sign": {"agree": 3, "disagree": 0}, "on_each_pair's_order": {"agree": 3, "disagree": 0}, "mean_difference": -11.6, "mean_absolute_difference_as_percent_of_the_mean_size": 16.9, "mean_absolute_difference_in_changes_between_members_as_percent_of_their_mean_size": 18.4}, "one-shot HSE06 against r²SCAN+rVV10": {"on_each_member's_sign": {"agree": 3, "disagree": 0}, "on_each_pair's_order": {"agree": 3, "disagree": 0}, "mean_difference": -28.0, "mean_absolute_difference_as_percent_of_the_mean_size": 40.7, "mean_absolute_difference_in_changes_between_members_as_percent_of_their_mean_size": 45.4}}}, {"quantity": "the film's gap, in eV", "methods_and_checks": ["Single points, in VASP unless another code is named, on r²SCAN+rVV10 structures that the learned potential PET-MAD searched, at 0 K with static nuclei. One-shot HSE06 is HSE06's energy and levels on r²SCAN+rVV10's orbitals, without self-consistency. The crystals' ionisation energies in HSE06, one-shot or self-consistent, against 9 from photoemission on oxides and GaN: 7% off on average (our mark is 10%), and 3 are too large in size; the changes between them are 71% off (mark 50%), and 24 of 27 go the right way. This missed our marks. A search with twice the effort, from another seed, found a lower form, by over 0.02 J/m², in 3 of 34 films with an ending or moved ions that keep their phase. The largest gain was 0.09 J/m², or 8% of their mean surface energy. The records give the forms so found, but a film with no such start may have missed as much. One-shot gaps are wider than self-consistent ones by 10% in TiO2, 32% in CeO2, and within 5% of them in our other compounds that had both."], "members": [{"member": "HfO2", "note": "Its faces have over 11 μC/cm² of uncancelled charge.", "r²SCAN+rVV10": 3.82, "one-shot HSE06": 5.14}, {"member": "ZrO2", "note": "A film that we count as having left this phase is 0.06 J/m² lower in r²SCAN+rVV10. Its faces have over 11 μC/cm² of uncancelled charge.", "r²SCAN+rVV10": 3.68, "one-shot HSE06": 4.96}, {"member": "Hf0.5Zr0.5O2", "note": "Its faces have over 11 μC/cm² of uncancelled charge.", "r²SCAN+rVV10": 3.01, "one-shot HSE06": 4.35}], "agreement": {"margin": 0.05, "one-shot HSE06 against r²SCAN+rVV10": {"on_each_member's_sign": {"agree": 3, "disagree": 0}, "on_each_pair's_order": {"agree": 3, "disagree": 0}, "mean_difference": 1.31, "mean_absolute_difference_as_percent_of_the_mean_size": 37.5, "mean_absolute_difference_in_changes_between_members_as_percent_of_their_mean_size": 7.4}}}, {"quantity": "the energy of the change from the bare film, against free HF and H2O at 0 K, in eV for each (O replaced by 2 F)", "methods_and_checks": ["Single points, in VASP unless another code is named, on r²SCAN+rVV10 structures that the learned potential PET-MAD searched, at 0 K with static nuclei. One-shot HSE06 is HSE06's energy and levels on r²SCAN+rVV10's orbitals, without self-consistency. It hasn't been checked against measurements. A search with twice the effort, from another seed, found a lower form, by over 0.02 J/m², in 3 of 34 films with an ending or moved ions that keep their phase. The largest gain was 0.09 J/m², or 8% of their mean surface energy. The records give the forms so found, but a film with no such start may have missed as much."], "members": [{"member": "HfO2", "note": "Its faces have over 11 μC/cm² of uncancelled charge.", "r²SCAN+rVV10": -2.237, "r²SCAN": -2.18, "PBEsol": -1.945, "LDA": -2.204, "one-shot HSE06": -1.99}, {"member": "ZrO2", "note": "A film that we count as having left this phase is 0.06 J/m² lower in r²SCAN+rVV10. Its faces have over 11 μC/cm² of uncancelled charge.", "r²SCAN+rVV10": -2.201, "r²SCAN": -2.146, "PBEsol": -1.934, "LDA": -2.19, "one-shot HSE06": -1.993}, {"member": "Hf0.5Zr0.5O2", "note": "Its faces have over 11 μC/cm² of uncancelled charge.", "r²SCAN+rVV10": -2.217, "r²SCAN": -2.138, "PBEsol": -1.907, "LDA": -2.19, "one-shot HSE06": -1.923}], "agreement": {"margin": 0.03, "all methods": {"on_each_member's_sign": {"agree": 3, "disagree": 0}, "on_each_pair's_order": {"agree": 0, "disagree": 0, "too_close_to_tell": 3}}, "r²SCAN against r²SCAN+rVV10": {"on_each_member's_sign": {"agree": 3, "disagree": 0}, "on_each_pair's_order": {"agree": 1, "disagree": 0, "too_close_to_tell": 2}, "mean_difference": 0.0637, "mean_absolute_difference_as_percent_of_the_mean_size": 2.9, "mean_absolute_difference_in_changes_between_members_as_percent_of_their_mean_size": null}, "PBEsol against r²SCAN+rVV10": {"on_each_member's_sign": {"agree": 3, "disagree": 0}, "on_each_pair's_order": {"agree": 0, "disagree": 0, "too_close_to_tell": 3}, "mean_difference": 0.29, "mean_absolute_difference_as_percent_of_the_mean_size": 13.1, "mean_absolute_difference_in_changes_between_members_as_percent_of_their_mean_size": null}, "LDA against r²SCAN+rVV10": {"on_each_member's_sign": {"agree": 3, "disagree": 0}, "on_each_pair's_order": {"agree": 0, "disagree": 0, "too_close_to_tell": 3}, "mean_difference": 0.0237, "mean_absolute_difference_as_percent_of_the_mean_size": 1.1, "mean_absolute_difference_in_changes_between_members_as_percent_of_their_mean_size": null}, "one-shot HSE06 against r²SCAN+rVV10": {"on_each_member's_sign": {"agree": 3, "disagree": 0}, "on_each_pair's_order": {"agree": 0, "disagree": 0, "too_close_to_tell": 3}, "mean_difference": 0.25, "mean_absolute_difference_as_percent_of_the_mean_size": 11.3, "mean_absolute_difference_in_changes_between_members_as_percent_of_their_mean_size": null}}}, {"quantity": "the vacuum's level beside the polarisation's negative face, over that beside its positive one, in eV", "methods_and_checks": ["Single points, in VASP unless another code is named, on r²SCAN+rVV10 structures that the learned potential PET-MAD searched, at 0 K with static nuclei. One-shot HSE06 is HSE06's energy and levels on r²SCAN+rVV10's orbitals, without self-consistency. It hasn't been checked against measurements. A search with twice the effort, from another seed, found a lower form, by over 0.02 J/m², in 3 of 34 films with an ending or moved ions that keep their phase. The largest gain was 0.09 J/m², or 8% of their mean surface energy. The records give the forms so found, but a film with no such start may have missed as much."], "members": [{"member": "HfO2", "note": "Its faces have over 11 μC/cm² of uncancelled charge.", "r²SCAN+rVV10": 1.66, "r²SCAN": 1.66, "PBEsol": 1.5, "LDA": 1.49}, {"member": "ZrO2", "note": "A film that we count as having left this phase is 0.06 J/m² lower in r²SCAN+rVV10. Its faces have over 11 μC/cm² of uncancelled charge.", "r²SCAN+rVV10": 1.3, "r²SCAN": 1.3, "PBEsol": 1.18, "LDA": 1.19}, {"member": "Hf0.5Zr0.5O2", "note": "Its faces have over 11 μC/cm² of uncancelled charge.", "r²SCAN+rVV10": 3.16, "r²SCAN": 3.17, "PBEsol": 2.88, "LDA": 2.88}], "agreement": {"margin": 0.05, "all methods": {"on_each_member's_sign": {"agree": 3, "disagree": 0}, "on_each_pair's_order": {"agree": 3, "disagree": 0}}, "r²SCAN against r²SCAN+rVV10": {"on_each_member's_sign": {"agree": 3, "disagree": 0}, "on_each_pair's_order": {"agree": 3, "disagree": 0}, "mean_difference": 0.00333, "mean_absolute_difference_as_percent_of_the_mean_size": 0.2, "mean_absolute_difference_in_changes_between_members_as_percent_of_their_mean_size": 0.5}, "PBEsol against r²SCAN+rVV10": {"on_each_member's_sign": {"agree": 3, "disagree": 0}, "on_each_pair's_order": {"agree": 3, "disagree": 0}, "mean_difference": -0.187, "mean_absolute_difference_as_percent_of_the_mean_size": 9.2, "mean_absolute_difference_in_changes_between_members_as_percent_of_their_mean_size": 8.6}, "LDA against r²SCAN+rVV10": {"on_each_member's_sign": {"agree": 3, "disagree": 0}, "on_each_pair's_order": {"agree": 3, "disagree": 0}, "mean_difference": -0.187, "mean_absolute_difference_as_percent_of_the_mean_size": 9.2, "mean_absolute_difference_in_changes_between_members_as_percent_of_their_mean_size": 9.1}}}, {"quantity": "the polar shift in the film's middle, as a percentage of the crystal's", "methods_and_checks": ["Single points, in VASP unless another code is named, on r²SCAN+rVV10 structures that the learned potential PET-MAD searched, at 0 K with static nuclei. One-shot HSE06 is HSE06's energy and levels on r²SCAN+rVV10's orbitals, without self-consistency. It hasn't been checked against measurements. A search with twice the effort, from another seed, found a lower form, by over 0.02 J/m², in 3 of 34 films with an ending or moved ions that keep their phase. The largest gain was 0.09 J/m², or 8% of their mean surface energy. The records give the forms so found, but a film with no such start may have missed as much."], "members": [{"member": "HfO2", "note": "Its faces have over 11 μC/cm² of uncancelled charge.", "r²SCAN+rVV10": 70.0}, {"member": "ZrO2", "note": "A film that we count as having left this phase is 0.06 J/m² lower in r²SCAN+rVV10. Its faces have over 11 μC/cm² of uncancelled charge.", "r²SCAN+rVV10": 62.0}, {"member": "Hf0.5Zr0.5O2", "note": "Its faces have over 11 μC/cm² of uncancelled charge.", "r²SCAN+rVV10": 76.0}]}]}